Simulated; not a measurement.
{"formula": "Ca4Al3Sn", "space_group": "Pmm2", "property": "electric field gradients and quadrupole couplings", "method": {"name": "r²SCAN", "program": "dft", "known_error": "In our tests on 74 crystals, 83 quadrupole couplings of various elements lay typically 10% from the measured ones, and within 25% four times in five, though small ones can be far off."}, "notes": ["The gradients are for atoms at rest. Vzz is the tensor's principal value of largest size. A coupling is the size of eQVzz/h, for the isotope's tabulated quadrupole moment Q (Stone, IAEA, INDC(NDS)-0833, 2021). A site's number counts its element's sites in the structure's order.", "Spin–orbit coupling is left out, which can move the gradients at and beside Sn. In our tests it moved some heavy elements' by next to nothing, and Bi's in Bi₂Se₃ by over half."], "caution": "Some of these results are doubtful; see the notes after them.", "structure": {"cell": {"a": 4.411, "b": 4.605, "c": 11.445}, "sites": [["Ca", "1a", 0, 0, 0], ["Ca", "1b", 0, 0.5, 0.5021], ["Ca", "1c", 0.5, 0, 0.2856], ["Ca", "1d", 0.5, 0.5, 0.7814], ["Al", "1a", 0, 0, 0.7046], ["Al", "1b", 0, 0.5, 0.2145], ["Al", "1c", 0.5, 0, 0.5802], ["Sn", "1d", 0.5, 0.5, 0.0691]], "relaxed_in": "r²SCAN", "starting_structure": "a guess, made by putting other elements into a known structure and scaling its cell"}, "values": {"sites": {"Ca1": {"Vzz_1e21_V_per_m2": 0.24, "asymmetry": 0.25, "isotope": "43Ca", "quadrupole_coupling_size_MHz": 0.238, "highest_NQR_line_MHz": 0.051}, "Ca2": {"Vzz_1e21_V_per_m2": -0.71, "asymmetry": 0.42, "isotope": "43Ca", "quadrupole_coupling_size_MHz": 0.699, "highest_NQR_line_MHz": 0.147}, "Ca3": {"Vzz_1e21_V_per_m2": 0.89, "asymmetry": 0.11, "isotope": "43Ca", "quadrupole_coupling_size_MHz": 0.882, "highest_NQR_line_MHz": 0.189}, "Ca4": {"Vzz_1e21_V_per_m2": -0.43, "asymmetry": 0.5, "isotope": "43Ca", "quadrupole_coupling_size_MHz": 0.422, "highest_NQR_line_MHz": 0.088}, "Al1": {"Vzz_1e21_V_per_m2": -1.48, "asymmetry": 0.66, "Vzz_axis": "along a", "isotope": "27Al", "quadrupole_coupling_size_MHz": 5.25, "highest_NQR_line_MHz": 1.47}, "Al2": {"Vzz_1e21_V_per_m2": -0.86, "asymmetry": 0.28, "Vzz_axis": "along c", "isotope": "27Al", "quadrupole_coupling_size_MHz": 3.06, "highest_NQR_line_MHz": 0.903}, "Al3": {"Vzz_1e21_V_per_m2": -1.59, "asymmetry": 0.52, "Vzz_axis": "along a", "isotope": "27Al", "quadrupole_coupling_size_MHz": 5.65, "highest_NQR_line_MHz": 1.62}, "Sn": {"Vzz_1e21_V_per_m2": -4.69, "asymmetry": 0.36}}}, "ground_state": {"method": "r²SCAN", "program": "dft", "energy_above_hull_meV_per_atom": 97, "magnetic_order": "none"}, "notes_on_the_results": {"notes": ["By Löwdin's projections, Al1's p orbital along the axis of Vzz holds 0.82 electrons, and the two across it 0.92 each on average; Al2's p orbital along the axis of Vzz holds 0.91 electrons, and the two across it 0.81 each on average; Al3's p orbital along the axis of Vzz holds 0.82 electrons, and the two across it 0.91 each on average. These counts move charge from anions to cations, so they compare only between sites with like neighbours, and to about 0.03 electron. In our tests an imbalance of under 0.2 electron followed the gradient poorly.", "At Ca1, Ca2, Ca3, Ca4 and Sn, a coarser mesh of k-points may change the gradient by up to a quarter, or by 0.04 × 10²¹ V/m² where it is small."]}, "run_times": {"this_property": ["r²SCAN single point with electric field gradients, 2 runs (8 atoms): 17 s (800 k-points) and 23 s (1,690 k-points) on 16 vCPUs (AMD EPYC).", "r²SCAN single point (8 atoms, 384 k-points): 35 s on 4 vCPUs (AMD EPYC).", "Together these used 13 vCPU-minutes."]}}